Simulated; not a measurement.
{"formula": "TbPtIn", "space_group": "P-62m", "property": "surface energy and work function", "of": {"face": "(1 1 -2 1)", "terminations": ["PtIn, with Tb at 0.48 Å beneath it as cut", "2 Pt, with 2 Tb at 0.25 Å beneath it as cut"]}, "method": {"name": "r²SCAN on a slab", "program": "our DFT code", "known_error": "In our r²SCAN tests, work functions were 0.2 eV too low on average and up to 0.7 (37 faces of 16 crystals), and five elements' mean surface energies within 21% of measurement; compounds' are untested."}, "notes": ["The surface stress is rough: in our test on one face of a metal, it went from 0.8 to 1.9 N/m with the mesh and the thickness.", "The slab's two sides differ, so its energy and stress are their means, and any pair of numbers is in the order of the terminations.", "The slab is bare and stoichiometric. A learned potential (PET-OMat) chose its cut and starting positions, from which r²SCAN relaxed it, with its middle held. A reconstruction may have been missed, and no other thickness was tried.", "The values leave out spin–orbit coupling.", "The remaining notes are on the crystal's structure and ground state.", "Tb is calculated as trivalent, with its 4f electrons held in the core, so their moment and levels are left out. Its PAW file is pslibrary's, regenerated with an added f projector that was set by agreement with VASP.", "The ground state's values with spin–orbit coupling are our DFT code's without it, plus the changes that VASP finds in r²SCAN, since our DFT code can't add it with our PAW files that hold 4f electrons in the core."], "caution": "The crystal's structure or ground state is in some doubt; see the notes after the results.", "structure": {"cell": {"a": 7.642, "c": 3.861}, "sites": [["Tb", "3f", 0.4068, 0, 0], ["Pt", "1a", 0, 0, 0], ["Pt", "2d", "1/3", "2/3", 0.5], ["In", "3g", 0.7404, 0, 0.5]], "relaxed_in": "r²SCAN", "starting_structure": "a calculated one from the Materials Project", "slab": {"atoms": 36, "thickness_A": 10.9, "surface_cell": {"a": 8.56, "b": 8.56, "gamma": 101.2}}}, "values": {"mean_surface_energy_J_per_m2": 1.17, "work_function_eV": [4.07, 3.69], "mean_tensile_surface_stress_averaged_over_directions_N_per_m": 1.3, "outer_atoms_move_out_from_slab_middle_A": [{"Pt": -0.13, "In": 0.13}, {"Pt": -0.28}]}, "ground_state": {"method": "r²SCAN", "program": "our DFT code", "energy_above_hull_meV_per_atom": 0, "magnetic_order_without_4f_moments": "none"}, "notes_on_the_results": {"notes": ["The cut breaks 12.5 Tb–In (3.20 to 3.34 Å), 9.7 Tb–Pt (3.02 to 3.11 Å) and 7.0 Pt–In (2.77 to 2.87 Å) bonds per nm², for the two new faces together.", "The remaining notes are on the crystal's structure and ground state.", "Learned potentials relaxed some other structures of this formula and put them higher, and DFT didn't calculate them, so one may still be lower."]}, "run_times": {"this_property": ["The learned potential PET-OMat, first guess at the structure, which DFT may not use (9 atoms): 7 s on 4 vCPUs (AMD EPYC).", "The learned potential PET-OMat, screening and relaxations of candidate slabs, 3 runs (at most 112 atoms): from 29 s (1 face) to 2.8 min (11 faces) on 16 vCPUs, summing to 4.2 min.", "Our DFT code, r²SCAN relaxation in a fixed cell, 3 runs (cell with vacuum): from 23 s (27 atoms, 25 k-points, 4 steps) to 1.7 min (36 atoms, 25 k-points, 5 steps) on 16 vCPUs (AMD EPYC), summing to 2.6 min.", "Our DFT code, r²SCAN single point, 3 runs (cell with vacuum): from 34 s (18 atoms, 112 k-points) to 70 s (36 atoms, 49 k-points) on 16 vCPUs (AMD EPYC), summing to 2.4 min.", "Our DFT code, r²SCAN single point, 3 runs (9 atoms): from 35 s (1,088 k-points) to 2.2 min (1,176 k-points) on 4 vCPUs (AMD EPYC), summing to 4.4 min.", "Together these used 2.7 vCPU-hours.", "These runs were for 3 cuts of its faces together."]}}